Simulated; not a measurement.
{"subject": "Segregation of C as an interstitial to the coincidence interface of RuAl(110) with Ti(0001)", "series": ["Guests as interstitials at the coincidence interface of RuAl(110) with Ti(0001), in which the guest changes", "C as an interstitial at the interfaces of RuAl (CsCl type), in which the other material or the faces that meet changes"], "method": "Plane-wave PAW r²SCAN, at a cutoff of 450 eV, with no spin–orbit coupling, zero-point energy or entropy. The periodic cell has 192 sites and one guest for every 1.26 nm² of the interface, 9.9 Å from its images. Its size is fixed, and its second interface, whose atoms are held, is 12.8 Å away across the RuAl. The learned potential PET-MAD proposed forms at the interface from 66 starts. r²SCAN relaxed 6 of those forms, mostly the likeliest to be lowest. The perfect crystal, in a cell of 128 sites, was searched likewise. Throughout, the perfect crystal included, the guest is an added atom. It may prefer another sort of site, which isn't compared here. A guest beside a vacancy wasn't tried, and a large one may lie lower there. Nor was it tried on the sites of the Ti or inside that, where it may lie lower. Relaxations ran to 0.015 eV/Å, looser than the program's default, on 3 k-points with a Gaussian smearing of 0.25 eV. Each energy is a single point on 20 k-points, at a smearing of 0.15 eV, with a search for lower electronic states, extrapolated to no smearing. In those the program solves a few k-points and interpolates to the rest, which isn't its default, and the search's trials take a coarser mesh. The other cells' meshes are about as dense. The other methods are such single points on r²SCAN's lowest structures, scaled to their own volume of RuAl: PBEsol (390 eV, lengths × 0.9975) and RPBE (390 eV, lengths × 1.0131). Neighbours are an element's atoms up to 1.25 times as far as its nearest. A Bader charge is left out where the program warned that the basins are ill-defined. A segregation energy is a form's energy less that of the guest's lowest form in the perfect crystal, so a negative one means that the interface binds it. Whether the guest would dissolve or precipitate isn't tested.", "known_errors": "In our tests on 6 cases at interfaces, twice the area moved the lowest segregation energy by 0.04 eV on average (8% of the mean size, and at most 0.11 eV), and the change in the work of separation by 0.07 eV on average (8% of the mean size, and at most 0.18 eV). Harder searches on other potentials found a form over 0.05 eV lower, in the bulk or at the interface, in none of 20 random cases, and on the faces in 4 of 20. None of those tests had a compound wire or SiO2. An added guest in a conducting compound has many forms. ", "lab_check": "Too few measurements could be compared to pass or fail our segregation energies at interfaces. Against the only one, a loosely measured enthalpy at Al's interface with Al₂O₃, r²SCAN bound the guest too weakly, by 57% of the measured size.", "clean_interface": {"method": "r²SCAN", "surface_cells_of_wire_and_partner": [10, 18], "angle_between_their_shortest_lattice_vectors_deg": 5.3, "wire_strain_percent": 0, "partner_principal_strains_percent": [-2.2, -4.2], "wire_thickness_A": 12.8, "partner_thickness_A": 9.5, "wire_atoms_in_a_full_layer": 20, "wire_atoms_added_at_the_interface": 0, "wires_outer_layers": [{"atoms": 20, "spacing_from_the_partners_first_layer_A": 2.24}], "pairs_across_the_interface": {"Al-Ti": {"shortest_A": 2.73, "within_3.37_A": {"pairs_per_nm2": 25.4, "mean_A": 2.95}}, "Ru-Ti": {"shortest_A": 2.46, "within_3.67_A": {"pairs_per_nm2": 31.8, "mean_A": 2.91}}}, "work_of_separation_J_m2": 4.82, "work_of_parting_one_layer_within_the_wire_J_m2": 4.22, "found_by": "learned potentials' searches over translations and the number of the wire's formula units, with the lowest forms relaxed in r²SCAN. The orientation and termination were chosen, and the interface was kept sharp."}, "in_the_perfect_crystal": [{"form": "interstitial", "r²SCAN": {"nearest_site_of_the_clean_cell_A": 1.49, "guest_to_neighbours_A": {"Al": [1.93, 1.93], "Ru": [2.02, 2.02, 2.02, 2.02]}, "guest_Voronoi_volume_A3": 7.9, "largest_move_of_the_host_A": 0.44, "guest_Bader_charge_e": -1.61}}, {"form": "interstitial", "r²SCAN": {"nearest_site_of_the_clean_cell_A": 1.49, "guest_to_neighbours_A": {"Ru": [1.78, 1.78], "Al": [2.2, 2.2, 2.2, 2.2]}, "guest_Voronoi_volume_A3": 8.6, "largest_move_of_the_host_A": 0.29, "guest_Bader_charge_e": -1.57, "above_the_lowest_eV": 1.33}}], "at_the_interface": [{"form": "interstitial, on the plane", "such_places_per_nm2": 0.79, "r²SCAN": {"nearest_site_of_the_clean_cell_A": 1.82, "guest_to_neighbours_A": {"Al": [2.0], "Ru": [2.02, 2.04], "Ti": [2.03, 2.05, 2.09]}, "guest_Voronoi_volume_A3": 8.5, "largest_move_of_the_host_A": 0.24, "segregation_energy_eV": -1.59}}, {"form": "interstitial, on the plane", "such_places_per_nm2": 0.79, "r²SCAN": {"nearest_site_of_the_clean_cell_A": 1.81, "guest_to_neighbours_A": {"Al": [1.99], "Ru": [2.01, 2.03], "Ti": [2.05, 2.07, 2.09]}, "guest_Voronoi_volume_A3": 8.5, "largest_move_of_the_host_A": 0.27, "segregation_energy_eV": -1.57}}, {"form": "interstitial, on the plane", "such_places_per_nm2": 0.79, "r²SCAN": {"nearest_site_of_the_clean_cell_A": 1.6, "guest_to_neighbours_A": {"Al": [1.98], "Ti": [2.01, 2.07, 2.09], "Ru": [2.03, 2.05]}, "guest_Voronoi_volume_A3": 8.5, "largest_move_of_the_host_A": 0.44, "segregation_energy_eV": -1.56}}, {"form": "interstitial, on the plane", "such_places_per_nm2": 0.79, "r²SCAN": {"nearest_site_of_the_clean_cell_A": 1.79, "guest_to_neighbours_A": {"Ru": [2.01, 2.04], "Al": [2.01], "Ti": [2.04, 2.05, 2.09]}, "guest_Voronoi_volume_A3": 8.5, "largest_move_of_the_host_A": 0.27, "segregation_energy_eV": -1.44}}, {"form": "interstitial, on the plane", "such_places_per_nm2": 0.79, "r²SCAN": {"nearest_site_of_the_clean_cell_A": 1.87, "guest_to_neighbours_A": {"Ti": [2.08, 2.08, 2.36, 2.46], "Al": [2.1, 2.12], "Ru": [2.27, 2.34]}, "guest_Voronoi_volume_A3": 9.1, "largest_move_of_the_host_A": 0.27, "segregation_energy_eV": -1.32}}, {"form": "interstitial, on the plane", "such_places_per_nm2": 0.79, "r²SCAN": {"nearest_site_of_the_clean_cell_A": 1.6, "guest_to_neighbours_A": {"Ti": [2.07, 2.1, 2.35, 2.46], "Al": [2.08, 2.14], "Ru": [2.3, 2.3]}, "guest_Voronoi_volume_A3": 9.1, "largest_move_of_the_host_A": 0.48, "segregation_energy_eV": -1.27}}], "lowest_form": {"segregation_energy_eV": {"r²SCAN": -1.59, "PBEsol": -1.64, "RPBE": -1.51}, "agreement": "The methods agree on the sign. In r²SCAN, PBEsol and RPBE the interface binds the guest. They span 0.13 eV, or 8% of the largest."}, "cohesion": {"method": "The cell is parted between its two materials by 13 Å of vacuum, with a dipole correction, and relaxed. The change in the work of separation is the guest's energy on the faces less that in its lowest form at the interface (Rice and Wang's measure), so a positive one strengthens it and a negative one embrittles it. This is ideal brittle parting, with no plasticity, and it matters only as far as the guest gathers there. r²SCAN relaxed 8 of the potential's forms on the faces. The two materials stay joined at the cell's second interface.", "lab_check": "This sort missed its lab check, of the sign of a guest's effect on adhesion. With the guest in the lowest form that counted on either face, r²SCAN (in some cases r²SCAN+rVV10) had the right sign in 12 of 13 cases where it lowers a measured adhesion, and in 6 of 11 where it raises one (3 of 11 before we found values on oxides' faces unsound, and stopped counting them). With the guest kept on the wire's face those were 9 of 13 and 9 of 11. Most of the measurements are loose, and a bare face can be far more reactive than a real one.", "doubts": ["Some of these results are doubtful; see the notes after them."], "with_the_guest_on_the_face_of_the_wire": {"form": "added, 1.1 Å beyond the outermost plane of the face of RuAl", "r²SCAN": {"guest_to_neighbours_A": {"Ru": [1.84, 1.84], "Al": [2.44, 2.44]}, "largest_move_of_the_host_A": 0.07, "change_in_work_function_eV": 0.13, "segregation_energy_eV": -1.05}, "change_in_work_of_separation_eV_per_guest": {"r²SCAN": 0.54, "PBEsol": 0.64, "RPBE": 0.45}, "at_this_coverage": {"r²SCAN": {"J_m2": 0.07, "percent_of_the_clean_work": 1.4}}, "agreement": "The methods agree on the sign. In r²SCAN, PBEsol and RPBE it raises the work of this parting, which may not be the easiest. They span 0.19 eV, or 30% of the largest."}, "with_the_guest_on_the_face_of_the_other_material": {"form": "added, 0.3 Å beyond the outermost plane of the face of Ti", "r²SCAN": {"guest_to_neighbours_A": {"Ti": [1.97, 1.97, 2.05, 2.18, 2.31]}, "largest_move_of_the_host_A": 0.53, "change_in_work_function_eV": 0.02, "segregation_energy_eV": -1.5}, "change_in_work_of_separation_eV_per_guest": {"r²SCAN": 0.09, "PBEsol": 0.02, "RPBE": 0.02}, "at_this_coverage": {"r²SCAN": {"J_m2": 0.01, "percent_of_the_clean_work": 0.2}}, "agreement": "In r²SCAN it raises the work of this parting, which may not be the easiest. In PBEsol and RPBE the value is within 0.05 eV of zero. They span 0.07 eV, or 78% of the largest."}, "notes_on_the_results": {"doubts": ["A form on the faces that relaxed about 1.1 eV lower isn't counted, since in it the guest has sunk into the other material, or displaced one of its atoms.", "In r²SCAN, PBEsol and RPBE, on the faces, the cell without the guest is magnetic, and the guest can change its moments.", "The clean RuAl parts more easily within itself, so this isn't where the joint would break, and its own atoms may also gain by staying on the other face."]}}, "structure": {"about": "The lowest form at the interface, relaxed in r²SCAN, in Å, from the guest outwards. The interface is normal to z.", "cell": [[8.948, 4.218, 0.0], [-2.983, 12.655, 0.0], [-0.149, -0.954, 22.234]], "atoms": "C 0.00 0.00 0.00; Al -0.08 -1.42 -1.40; Ru 1.42 0.87 -1.15; Ti 0.24 1.53 1.32; Ru -1.50 0.86 -1.09; Ti -1.39 -0.97 1.16; Ti 1.38 -1.10 1.12; Ti -2.49 1.64 1.10; Al -0.05 2.96 -1.32; Ti 3.04 1.15 0.91; Al 2.88 -1.29 -1.29; Al -0.08 0.81 -3.37; Al -2.99 -1.30 -1.36; Ti -0.12 -3.48 0.89; Ti -1.14 0.73 3.48; Ru 1.41 -1.30 -3.36; Ti 1.74 0.52 3.42; Ru 1.37 -3.44 -1.16; Ti 0.06 -1.81 3.45; Ru -1.60 -3.43 -1.15; Ru -1.57 -1.30 -3.39; Ti -0.73 4.17 1.09; Al 2.96 2.94 -1.38; Ti -4.24 -0.68 1.02; Ti 1.98 3.82 1.01; Al -3.09 2.93 -1.33; Al 2.90 0.81 -3.36; Ti -3.02 -3.26 0.87; Ti 2.77 -3.56 0.86; Al -3.06 0.81 -3.33; Ru 4.40 0.84 -1.14; Ru 1.41 2.91 -3.36; Ti -2.81 -1.59 3.41; Ru -1.58 2.91 -3.34; Ti 4.37 -1.30 1.18; Ru -4.53 0.79 -1.05; Ti 0.58 3.19 3.49; Al -0.10 -3.43 -3.38; Ti 2.89 -2.01 3.43; Ti -2.20 3.32 3.37; Ti -3.92 1.00 3.38; Ru 1.40 5.05 -1.05; Ru -1.60 5.05 -1.02; Ti -1.60 -4.08 3.32; Ti 3.32 2.84 3.37; Ti 1.27 -4.32 3.31; Al 2.87 -3.42 -3.36; Ti 4.53 0.36 3.35; Ru 4.34 -3.44 -1.13; Al -0.09 -1.30 -5.49; Ru 4.37 -1.31 -3.33; Ti -5.18 2.04 1.02; Al -0.15 -5.53 -1.34; Ru 1.40 0.81 -5.46; Al -3.07 -3.42 -3.36; Ti -3.48 4.40 1.09; Ru -1.59 0.81 -5.45; Ru -4.53 -1.30 -3.38; Al -0.10 5.02 -3.32; Ti -1.67 -5.73 1.13; Ti 0.39 1.53 5.87; Ti -1.29 -0.85 5.89; Ti 1.20 -5.91 1.04; Ti 1.52 -1.11 5.91; Al -0.10 2.92 -5.49; Al 2.89 -1.30 -5.48; Al 2.84 -5.51 -1.39; Ru -4.57 2.91 -3.37; Al -3.07 -1.30 -5.51; Al -3.11 -5.54 -1.29; Ti -2.42 1.79 5.82; Ru 1.39 -3.41 -5.46; Ru 1.37 -5.54 -3.37; Ru -1.59 -3.41 -5.46; Ru -1.61 -5.54 -3.34; Ti 1.00 6.53 1.02; Al 2.89 5.02 -3.33; Ti -0.56 5.75 3.41; Ti -0.16 -3.43 5.79; Ti 3.17 1.26 5.81; Al -3.09 5.01 -3.32; Ti 2.26 5.49 3.35; Ti 5.64 -3.77 0.93; Al 2.89 2.92 -5.49; Al -3.08 2.91 -5.48; Ti 4.09 -4.53 3.30; Ru 4.38 0.81 -5.46; Ti -5.04 3.63 3.33; Ti -4.11 -0.57 5.81; Ru -4.57 0.81 -5.44; Ti -0.75 4.15 5.85; Ti -2.99 -3.21 5.79; Ti 2.06 3.92 5.82; Ti 2.71 -3.64 5.77; Ti 4.35 -1.35 5.91; Ti -0.34 -6.66 3.42; Ru 1.39 5.02 -5.44; Ru -1.60 5.02 -5.43; Al -0.10 0.81 -7.55; Ru 4.37 -3.42 -5.45; Al -0.11 -5.52 -5.48; Al 2.83 7.14 -1.39; Ru 1.39 -1.31 -7.59; Ru -1.59 -1.30 -7.60; Ru -1.62 -7.67 -1.05; Ti -3.18 -6.45 3.43; Ru 1.38 7.13 -3.39; Ti -5.25 2.04 5.78; Ti -3.54 4.35 5.83; Al 2.90 0.81 -7.55; Al -3.08 0.80 -7.55; Ru 1.39 2.91 -7.59; Ti -1.12 0.76 8.17; Ru -1.60 2.91 -7.60; Al -0.10 -3.42 -7.57; Al -3.09 -5.52 -5.47; Ti 1.64 0.48 8.20; Ti -1.76 -5.79 5.89; Ti 1.06 -5.99 5.86; Ti -0.03 -1.87 8.26; Ru -4.58 5.02 -5.44; Ti 0.89 6.45 5.80; Ti -2.84 -1.63 8.12; Al 2.88 -3.42 -7.57; Ti 0.65 3.21 8.20; Al -3.07 -3.41 -7.56; Ru 4.37 -1.31 -7.58; Al -3.09 -7.64 -3.34; Ti 5.56 -3.86 5.80; Al -0.11 7.13 -5.50; Ti -3.85 1.11 8.08; Ti 2.84 -2.08 8.33; Al -0.11 5.02 -7.53; Ti -2.10 3.44 8.20; Ti 1.24 -4.35 8.03; Ti -1.67 -4.16 8.08; Ti 3.35 2.87 8.12; Ru 4.38 2.92 -7.60; Ti 4.42 0.25 8.16; Ru -4.58 2.91 -7.60; Al 2.88 7.13 -5.49; Ru 1.39 -5.53 -7.59; Al 2.88 5.02 -7.54; Ru -1.60 -5.53 -7.58; Al -3.10 5.02 -7.54; Ru 1.41 0.81 -9.65; Al -0.09 -1.30 -9.70; Ru -1.59 0.80 -9.67; Ti 4.14 -4.55 8.04; Ti -0.45 5.85 8.26; Al -0.11 2.91 -9.71; Ti 2.35 5.60 8.11; Al 5.85 -3.42 -7.55; Ti -4.91 3.66 8.12; Al 2.89 -1.31 -9.68; Al -3.07 -1.30 -9.72; Ru 1.39 -3.42 -9.70; Ru -1.58 -3.41 -9.69; Ru 1.38 7.13 -7.59; Ru 1.25 1.96 10.25; Al 2.89 2.92 -9.72; Ru -1.76 1.98 10.25; Al -0.20 -0.14 10.58; Al -3.10 2.91 -9.71; Ru -1.71 -2.22 10.25; Ru 1.27 -2.23 10.33; Ru 4.39 0.81 -9.66; Ti -0.33 -6.63 8.32; Ru -4.58 0.80 -9.68; Al 2.79 -0.16 10.59; Ru 1.38 5.02 -9.66; Ru -1.62 5.02 -9.65; Al -3.23 -0.14 10.54; Ti -3.22 -6.47 8.34; Al -0.12 -5.52 -9.67; Ru 4.35 -3.43 -9.69; Ru 4.24 1.95 10.21; Al -0.32 4.08 10.60; Al -0.24 -4.36 10.50; Ru 4.24 -2.26 10.36; Ru -4.75 1.96 10.22; Al -3.09 -5.53 -9.67; Al 2.70 4.07 10.55; Al 2.72 -4.38 10.49; Al -3.30 4.08 10.58; Ru -4.60 5.01 -9.67; Al -3.19 -4.37 10.54; Ru 1.19 6.13 10.27; Al -0.11 7.13 -9.70; Ru 1.20 -6.51 10.34; Ru -1.76 -6.49 10.36; Al 2.86 7.12 -9.72; Al 5.66 -4.38 10.53"}, "run_times": ["relaxations with the learned potential PET-MAD, which propose the guest's sites, 4 runs (128 to 192 atoms): 138 to 295 s each on 16 vCPUs (AMD EPYC, Intel Xeon).", "r²SCAN relaxation, 12 runs (128 to 193 atoms): 93 to 1,872 s each on 8 vCPUs (AMD EPYC, Intel Xeon).", "r²SCAN single point, with a search for lower electronic states, in the DFT code, 8 runs (128 to 193 atoms): 162 to 3,517 s each on 16 vCPUs (AMD EPYC, AMD EPYC 9755).", "r²SCAN single point, with a search for lower electronic states, in the DFT code, 4 runs (129 to 193 atoms): 32 to 71 s each on one H100.", "PBEsol stresses of the perfect crystal, for its lattice, in the DFT code (2 atoms): 5 s on 16 vCPUs (AMD EPYC).", "PBEsol single point, with a search for lower electronic states, in the DFT code (129 atoms): 22 s on one H200.", "PBEsol single point, with a search for lower electronic states, in the DFT code, 4 runs (128 to 193 atoms): 22 to 52 s each on one H100.", "RPBE stresses of the perfect crystal, for its lattice, in the DFT code (2 atoms): 5 s on 16 vCPUs (AMD EPYC).", "RPBE single point, with a search for lower electronic states, in the DFT code (129 atoms): 21 s on one H200.", "RPBE single point, with a search for lower electronic states, in the DFT code, 4 runs (128 to 193 atoms): 21 to 54 s each on one H100.", "PBEsol single point, with a search for lower electronic states, in the DFT code, 2 runs (192 to 193 atoms): 1,118 to 1,778 s each on 16 vCPUs (Intel Xeon).", "RPBE single point, with a search for lower electronic states, in the DFT code, 2 runs (192 to 193 atoms): 605 to 1,460 s each on 16 vCPUs (AMD EPYC, Intel Xeon).", "r²SCAN relaxation (192 atoms): 27 s on one H200.", "r²SCAN relaxation, 7 runs (192 to 193 atoms): 1,982 to 12,245 s each on 16 vCPUs (AMD EPYC, Intel Xeon).", "r²SCAN relaxation, 6 runs (192 to 193 atoms): 46 to 118 s each on one H100.", "r²SCAN single point, with a search for lower electronic states, in the DFT code (192 atoms): 59 s on one H200.", "r²SCAN relaxation, in which at least one calculation stopped for want of memory: 2,407 s on 16 vCPUs (Intel Xeon).", "r²SCAN relaxation (193 atoms): 2,454 s on 32 vCPUs (Intel Xeon)."]}